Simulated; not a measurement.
{"formula": "RbNaLiSb", "space_group": "R3m", "property": "effective masses", "method": {"name": "r²SCAN+rVV10 without spin–orbit coupling or phonons, as the bare bands' conductivity masses, averaged over each edge's carriers at 300 K", "program": "The DFT code and BoltzTraP2 26.3.1", "known_error": "In our tests against HSE06 with spin–orbit coupling, r²SCAN's mean masses were 8% off for the electrons of 12 semiconductors and 13% off for the holes of nine, which were mostly too light."}, "notes": ["A carrier's mass is the harmonic mean over directions.", "The distance to the next band is the least at one k-point, among the states within 0.1 eV of the edge.", "Spin–orbit coupling on its heavy atoms can change the masses markedly.", "Spin–orbit coupling splits a degenerate valence top, and can make the holes' density-of-states mass lighter.", "Coordinates of k are in the reciprocal axes of the conventional cell.", "The remaining notes are on the crystal's structure and ground state.", "With spin–orbit coupling a gap in r²SCAN+rVV10 is usually too narrow, so it needn't be nearer the real one than the gap without."], "caution": "The crystal's structure or ground state is in some doubt; see the notes after the results.", "structure": {"cell": {"a": 5.046, "c": 19.037}, "sites": [["Rb", "3a", 0, 0, 0], ["Na", "3a", 0, 0, 0.1837], ["Li", "3a", 0, 0, 0.4653], ["Sb", "3a", 0, 0, 0.7971]], "relaxed_in": "r²SCAN+rVV10", "starting_structure": "a calculated one from the Alexandria database"}, "values": {"electron_mass_mₑ": 0.19, "electron_masses_by_direction_mₑ": {"in the ab plane": 0.2, "along c": 0.17}, "electron_density_of_states_mass_mₑ": 0.17, "effective_density_of_conduction_states_at_300_K_per_cm3": 1.8e+18, "conduction_bottom_at": "Γ", "distance_to_the_next_conduction_band_eV": 3.3, "hole_mass_mₑ": 0.87, "hole_masses_by_direction_mₑ": {"in the ab plane": 0.59, "along c": 23}, "hole_density_of_states_mass_mₑ": 2.6, "effective_density_of_valence_states_at_300_K_per_cm3": 1e+20, "valence_top_at": "zone-boundary point k = (0, 0, 1.5)", "distance_to_the_next_valence_band_eV": 0.0}, "ground_state": {"method": "r²SCAN+rVV10", "program": "dft", "energy_above_hull_meV_per_atom": 59, "magnetic_order": "none"}, "notes_on_the_results": {"notes": ["Two bands meet at the valence top, to within 5 meV.", "The remaining notes are on the crystal's structure and ground state.", "In r²SCAN+rVV10, a gap as narrow as this crystal's is often half the real one, or less."]}, "run_times": {"this_property": ["r²SCAN+rVV10 single point with band energies, 4 runs (4 atoms, 196 k-points): from 11 s (bands at 55 k-points) to 18 s (bands at 142 k-points) on 4 vCPUs (Intel Xeon), summing to 58 s.", "r²SCAN+rVV10 single point with band energies, 2 runs (4 atoms, 196 k-points, bands at 320 k-points): 8 to 12 s each on 16 vCPUs (Intel Xeon).", "BoltzTraP2, band interpolation and Boltzmann transport (4 atoms, 3 bands, 464 irreducible k-points): 39 s on 4 vCPUs (AMD EPYC).", "Together these used 12 vCPU-minutes."]}}